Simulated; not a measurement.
{"formula": "YHfTiIr2", "space_group": "I-4m2", "property": "Mössbauer parameters", "of": {"nucleus": "193Ir"}, "method": {"name": "r²SCAN", "program": "dft", "known_error": "These runs use's own PAW data, which differ from the ground state's."}, "notes": ["Spin–orbit coupling is left out, which can move the gradients at and beside Hf and Ir. In our tests it moved some heavy elements' by next to nothing, and Bi's in Bi₂Se₃ by over half."], "values": {"sites": {"Ir": {"isomer_shift_mm_per_s": 2.7, "quadrupole_splitting_mm_per_s": -2.65, "Vzz_1e21_V_per_m2": -17.1, "asymmetry": 0.19, "Vzz_axis": "along c (towards a neighbouring Ir)"}}}, "structure": {"cell": {"a": 4.333, "c": 10.893}, "sites": [["Y", "2a", 0, 0, 0], ["Hf", "2c", 0, 0.5, 0.25], ["Ti", "2d", 0, 0.5, 0.75], ["Ir", "4e", 0, 0, 0.3833]], "relaxed_in": "r²SCAN", "starting_structure": "a calculated one from the Alexandria database"}, "ground_state": {"method": "r²SCAN", "program": "dft", "energy_above_hull_meV_per_atom": 45, "magnetic_order": "none"}, "notes_on_the_results": {"notes": ["The parameters are for atoms at rest. Velocities are for the γ ray of 73 keV. The splitting has the sign of eQVzz, for the ground level's tabulated quadrupole moment Q of +751 mb (Stone, IAEA, INDC(NDS)-0833, 2021).", "By Löwdin's projections in the DFT code, Ir's d orbitals hold 8.01 electrons, and dxy + dx²−y² − (dxz + dyz)/2 − dz² is +0.06, with z along the axis of Vzz. These counts move charge from anions to cations, so they compare only between sites with like neighbours, and to about 0.03 electron. A positive imbalance makes Vzz more positive, but uneven p orbitals, which aren't counted, often outweigh it.", "The isomer shift is against Ir metal, from the density at the nucleus by a straight line that is fitted to the measured shifts of 7 sites. So few sites make the known error itself unsure, and five of them are complex ions, which we calculated in salts of our own choice."]}, "run_times": {"this_property": ["r²SCAN single point with electric field gradients (5 atoms, 4,000 k-points): 99 s on 4 vCPUs (Intel Xeon).", "r²SCAN single point with electric field gradients on a coarser k-mesh as a check (5 atoms, 1,944 k-points): 35 s on 4 vCPUs (Intel Xeon).", "r²SCAN single point (5 atoms, 864 k-points): 44 s on 4 vCPUs (Intel Xeon).", "Together these used 12 vCPU-minutes."]}}